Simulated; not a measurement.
{"film": "amorphous In–Ga–Zn oxide (In:Ga:Zn = 4:1:1)", "defect": "one added H", "method": "Plane-wave PAW DFT in VASP 6.6.1, with the potentials In_d, Ga_d_GW, Zn, O and H, at 450 eV, in a periodic amorphous cell of about 72 metal atoms, made self-consistent at the one k-point (¼, ¼, ¼). Each run begins with a rough one in PBEsol, which in a charged cell gives a BRMIX warning, as it starts from neutral atoms. Every run is a single point at a structure that r²SCAN relaxed in our DFT code, in a cell that a learned potential had quenched. A defect's structure is a minimum from a search about one site. It needn't be the lowest there, nor its charge the stable one. The cell has one defect for about 100 O, and a uniform background cancels any charge. Its O are matched to the perfect film's by the least movement, which also names any vacant site, and a distance from the defect is from the nearest of that site and its H. The O K edge is the absorption of X-rays by one O's 1s electron, in the dipole approximation, as the mean of three polarisations. The cell is made self-consistent, without spin, with a whole 1s electron or half of one taken from that O and from the cell, in the meta-GGA r²SCAN or LAK. With that density held, the empty levels are found at four special k-points. A line's energy is its level, plus the cost in total energy of the whole hole in the same functional, plus one constant for each method, which puts crystalline ZnO's highest peak at 537.6 eV, the median of seven published spectra, which span 1.1 eV. Lines are Gaussians, 1 eV wide at half height, and there are no vibrations or excitations of a second electron. Everything is for 528 to 548 eV. The edge is where the cross-section first reaches 0.25 Mb, the mean energy is weighted by it, and a peak is a maximum that stands out by 3% of the highest. An initial-state shift is the depth of r²SCAN's 1s level with no hole, less the mean in the perfect cell. For that, the levels of the half of the atoms that lie furthest from the defect are aligned with the perfect cell's. The O is the hydroxyl's, or at a vacancy the one within 4 Å whose level the vacancy changes most, up or down. It's compared with the O at the same site of the perfect film. A film's spectrum would be the mean over all its O. The initial-state shifts aren't corrected for the charged defect's periodic images or background. In, Ga and Zn count as bonded to O within 2.65, 2.35 and 2.5 Å, and to H within 2.45, 2.2 and 2.25, and H to O within 1.3.", "film's_making": "The film is modelled by 7 cubic, periodic and stoichiometric cells of 174 atoms, with no surface and no hydrogen of their own. A learned potential cooled each from a melt, at 10 K/ps from 1,900 to 700 K, at no pressure. 1 more of this film's cells was dropped for beginning to crystallise. r²SCAN relaxed the cells to zero pressure, though a cube keeps a shear stress of about 1 GPa, and aged them: it put a vacancy (neutral, and +2) or a proton at each O, or a hydride beside each metal atom, relaxed, undid that and relaxed again, and kept any form that was over 0.04 eV lower with no O–O or metal–metal bond. A wider search can still find lower ones. A sputtered or ALD film isn't made so, and its structure may differ.", "known_errors": "At three sites in r²SCAN with a whole hole, a 3×3×3 mesh in place of the four k-points changed the cross-section by 1% on average, and moved the edge and peaks by at most 0.1 eV, though a faint peak can come or go. No larger cell was tried, and no second code has repeated a spectrum.", "lab_check": "Six measured peaks of crystalline β-Ga₂O₃, In₂O₃ and Mg(OH)₂ were compared with our nearest ones. On the scale that we had fixed beforehand, from the highest peaks of ZnO and MgO, r²SCAN's with a whole hole were 1.0 eV off on average, or 30% of the peaks' spacing, which misses our bar of 15%. That matched different peaks of MgO, so after seeing the spectra we set the scale here on ZnO alone. On it the miss is 0.5 eV (15%) with a whole hole in either functional, which is no fresh test. Half a hole does as well on the oxides, but gives no separate first peak in the hydroxide. The heights weren't checked, and we found no measured spectrum of a film like these or of a defect.", "series": "O K edges: added H atoms in amorphous In–Ga–Zn oxide (In:Ga:Zn = 4:1:1)", "cell": {"name": "cell 1, site 126", "atoms_with_no_defect": "In48 Ga12 Zn12 O102", "side_Å": 13.16, "film's_density_g/cm³": 6.37}, "charge": "+1", "hydrogen_is": "a hydroxyl", "atoms_within_4_Å_of_the_defect_or_described_below,_by_their_numbers_in_this_cell,_xyz_in_Å": "H 174: 0.00 0.00 0.00; O 101: 0.71 -0.40 -0.54; O 142: -1.84 0.04 -0.29; In 31: -0.87 -1.04 -1.80; O 84: -0.20 -1.50 1.87; O 104: 1.68 1.12 1.49; In 27: 2.08 1.19 -0.90; Zn 63: 0.02 1.97 1.66; In 21: 1.84 -1.14 1.43; In 10: -2.05 -0.49 1.79; O 126: 0.73 2.71 -1.65; O 108: -1.61 1.38 2.64; O 86: -0.66 -3.06 -1.28; O 150: 3.38 -0.44 0.02; O 77: -0.26 0.21 -3.51; O 158: -1.00 3.31 0.78; Ga 55: -3.30 1.13 -0.87; Ga 59: -0.87 3.36 -1.01; O 113: -2.09 2.29 -1.92; O 112: 2.08 -3.24 0.79; O 109: 2.60 0.73 -2.90; O 155: 2.29 -2.38 -2.24", "O": "atom 101", "is": "a hydroxyl's O", "neighbours_(and_how_many_O_each_metal_has)": "In at 2.12 Å (6 O), In at 2.12 Å (5 O), In at 2.38 Å (6 O); H at 0.978 Å", "from_the_defect_Å": 0.98, "in_the_perfect_film": "In at 2.02 Å (5 O), In at 2.06 Å (6 O), In at 2.20 Å (6 O)", "moved_from_there_Å": 0.37, "initial-state_shift_in_r²SCAN_eV": 0.93, "of_which_the_change_from_the_perfect_film_eV": 1.79, "absorption_in_the_perfect_film": {"cross-section_in_Mb_at_every_0.5_eV_from_528_eV": {"r²SCAN, whole hole": "0.00 0.00 0.00 0.01 0.04 0.11 0.25 0.46 0.68 0.80 0.80 0.71 0.56 0.45 0.43 0.46 0.51 0.58 0.61 0.69 0.73 0.72 0.74 0.76 0.77 0.74 0.64 0.51 0.42 0.40 0.39 0.34 0.32 0.31 0.30 0.29 0.26 0.25 0.30 0.34 0.34", "r²SCAN, half a hole": "0.00 0.00 0.01 0.03 0.08 0.17 0.30 0.47 0.66 0.84 0.92 0.82 0.63 0.52 0.51 0.53 0.57 0.62 0.71 0.76 0.76 0.79 0.83 0.90 0.98 0.94 0.81 0.67 0.59 0.56 0.48 0.42 0.38 0.37 0.36 0.32 0.29 0.32 0.36 0.36 0.35", "LAK, whole hole": "0.00 0.00 0.00 0.02 0.05 0.13 0.27 0.47 0.66 0.75 0.76 0.68 0.55 0.46 0.43 0.44 0.50 0.57 0.60 0.68 0.72 0.71 0.72 0.73 0.73 0.71 0.61 0.49 0.40 0.39 0.38 0.34 0.32 0.30 0.29 0.28 0.25 0.25 0.30 0.34 0.33"}, "peaks_in_eV_(and_Mb)": {"r²SCAN, whole hole": "532.8 (0.81), 540.0 (0.77)", "r²SCAN, half a hole": "533.0 (0.92), 540.1 (0.98)", "LAK, whole hole": "532.8 (0.77), 540.0 (0.73)"}, "edge_eV": {"r²SCAN, whole hole": 530.99, "r²SCAN, half a hole": 530.85, "LAK, whole hole": 530.93}, "mean_energy_eV": {"r²SCAN, whole hole": 538.33, "r²SCAN, half a hole": 538.46, "LAK, whole hole": 538.32}}, "absorption_with_the_defect": {"cross-section_in_Mb_at_every_0.5_eV_from_528_eV": {"r²SCAN, whole hole": "0.00 0.00 0.00 0.00 0.00 0.00 0.00 0.00 0.01 0.05 0.15 0.34 0.62 0.93 1.11 1.19 0.98 0.62 0.48 0.51 0.57 0.68 0.89 1.07 1.10 1.01 0.94 0.86 0.79 0.72 0.59 0.45 0.38 0.35 0.34 0.32 0.29 0.29 0.28 0.27 0.27", "r²SCAN, half a hole": "0.00 0.00 0.00 0.00 0.00 0.00 0.00 0.01 0.03 0.07 0.16 0.30 0.52 0.73 0.92 1.05 0.89 0.61 0.51 0.52 0.54 0.63 0.77 0.95 1.04 1.11 1.23 1.26 1.23 1.12 0.89 0.68 0.57 0.51 0.46 0.41 0.38 0.35 0.34 0.33 0.31", "LAK, whole hole": "0.00 0.00 0.00 0.00 0.00 0.00 0.00 0.00 0.01 0.05 0.13 0.31 0.57 0.88 1.09 1.20 1.06 0.70 0.49 0.49 0.54 0.64 0.85 1.04 1.07 0.98 0.90 0.82 0.74 0.70 0.62 0.48 0.39 0.35 0.34 0.33 0.30 0.29 0.27 0.27 0.27"}, "peaks_in_eV_(and_Mb)": {"r²SCAN, whole hole": "535.4 (1.19), 539.8 (1.11)", "r²SCAN, half a hole": "535.5 (1.05), 541.3 (1.26)", "LAK, whole hole": "535.5 (1.20), 539.8 (1.08)"}, "edge_eV": {"r²SCAN, whole hole": 533.3, "r²SCAN, half a hole": 533.35, "LAK, whole hole": 533.36}, "mean_energy_eV": {"r²SCAN, whole hole": 539.43, "r²SCAN, half a hole": 540.08, "LAK, whole hole": 539.45}}, "change_from_the_perfect_film_eV": {"edge": {"r²SCAN, whole hole": 2.31, "r²SCAN, half a hole": 2.5, "LAK, whole hole": 2.43}, "mean energy": {"r²SCAN, whole hole": 1.1, "r²SCAN, half a hole": 1.61, "LAK, whole hole": 1.13}}, "run_times": ["r²SCAN ground state, with core levels and field gradients, in VASP, 2 runs (174 to 175 atoms): 475 to 699 s each on 16 vCPUs (AMD EPYC, Intel Xeon).", "r²SCAN single point with a core hole, and its absorption at that density, in VASP, 2 runs (174 to 175 atoms): 2,512 to 2,601 s each on 16 vCPUs (AMD EPYC).", "r²SCAN single point with half a core hole, and its absorption at that density, in VASP, 2 runs (174 to 175 atoms): 2,257 to 2,929 s each on 16 vCPUs (AMD EPYC, Intel Xeon).", "LAK single point with a core hole, and its absorption at that density, in VASP, 2 runs (174 to 175 atoms): 1,724 to 2,492 s each on 16 vCPUs (AMD EPYC).", "LAK ground state, with core levels and field gradients, in VASP, 2 runs (174 to 175 atoms): 731 to 956 s each on 16 vCPUs (AMD EPYC)."]}